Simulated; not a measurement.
{"molecule": "RuCl3(NH2)", "what": "How amidotrichlororuthenium ionises, takes up an electron and breaks into ions, in the gas", "formula": "H2Cl3NRu", "ligands": {"NH2": "amido"}, "about": "Each species is calculated as one molecule in vacuum, in its lowest form found. Molecules are chosen to fill series, and some have never been made.", "series": ["The ions of MCl3(NH2), in the gas", "The ions of RuCl3X, in the gas", "The ions of RuClₙ(NH2), in the gas", "Ions by the loss of Cl from MCl3(NH2), in the gas", "Ions by the loss of Cl from RuCl3X, in the gas", "Ions by the loss of Cl from RuClₙ(NH2), in the gas", "Ions by the loss of NH2 from MCl3(NH2), in the gas", "Ions by the loss of X from RuCl3X, in the gas", "Ions by the loss of NH2 from RuClₙ(NH2), in the gas"], "method": {"program": "PySCF 2.15.1, with density fitting. Our own code converges most of its orbitals, by direct minimisation, moves the atoms, and does some of its sums in a faster order.", "structures": "Relaxed in ωB97X-D3(BJ) and def2-TZVP (def2-SVP on C and H past 12 atoms), with core potentials beyond Kr, and with diffuse s and p functions for an anion. Differences of its forces gave the harmonic vibrations. Hirshfeld's charges and spins rest on spherical, spin-restricted Hartree–Fock atoms in their ground configurations, with fractional fillings.", "search": "A neutral's shapes, conformers and spins were searched with the learned potential OrbMol-v2, and then with DFT. Each ion was relaxed in its likely spins, first in def2-SVP, from the neutral's structure, from forms that the potential proposed and, with up to 8 atoms, from stretched and bent ones. It's the lowest form that any start reached, even if its bonds changed. Other isomers weren't searched for, and may lie lower.", "energies": "Differences of single points on those structures, with all electrons and scalar relativity (X2C), in x2c-TZVPPall with diffuse s, p and d functions (on H, x2c-TZVPall with a diffuse s). Each electronic state is the lowest found in ωB97X-D3(BJ), and the other methods start from it. Open shells are unrestricted, and so is a singlet where that was found to lower it. The main method is ωB97M-V, whose VV10 term is added after convergence, and B2GP-PLYP is a double hybrid. Each species has the spin that is lowest in ωB97M-V, unless all three other functionals put another lower. PBE0, and r²SCAN more so, tend to spread a hole or an extra electron too widely, which makes such ions too stable. An anion counts only if it holds its electron, in ωB97M-V and at its own structure, since the energy of one that doesn't depends on the basis.", "CCSD(T)": "On BHandHLYP's determinant of the same state, in x2c-QZVPPall with diffuse s to f functions (on H, x2c-TZVPPall with diffuse s and p). The empty orbitals are cut to the natural ones with fillings over about 10⁻⁴, and MP2 adds the rest. The valence is correlated, with the outer core of groups 1 to 12 and the filled d shell of groups 13 and 14. It isn't extrapolated to a complete basis.", "shared_terms": "Every method's value includes the same spin–orbit shift, from two-component X2C with Boettger's screening, in a split-valence basis, with 30% exact and 70% non-collinear Slater exchange, whose spin part is scaled where a transition metal's spin would otherwise change. In tests that scaling itself lowered a state by up to 0.14 eV (2% of an ionisation energy), and which states had it isn't recorded. The shift can also miss much of a degenerate level's lowering, which matters most in small radicals of heavy metals. Adiabatic values and thresholds are for 0 K, with the same unscaled zero-point energies. Vertical ones have none. An affinity is positive where the anion lies below the neutral.", "neutrals_whose_search_was_refined_in_PBE0-D3(BJ)_in_dft": ["RuCl2(NH2)", "RuCl3", "NH2"]}, "checks_against_measurements": ["On 24 measured vertical ionisation energies of transition metals' compounds (d⁰ and d¹⁰ halides and oxides, metallocenes and two carbonyls), ωB97M-V is off by a mean of 0.22 eV (2.3%), which passes the limit of 5% that was set beforehand, as do its trends. It had no case like this one, so this counts as unchecked.", "On 23 measured adiabatic ionisation energies of transition metals' compounds (small oxides, carbonyls, Cp compounds and three monofluorides), ωB97M-V is off by a mean of 0.22 eV (2.9%), which passes the limit of 5% that was set beforehand, as do its trends. It had no case like this one, so this counts as unchecked.", "On 36 measured adiabatic electron affinities of transition metals' compounds (mostly oxides and carbonyls, with only two halides), ωB97M-V is off by a mean of 0.20 eV (9.8%), which passes the limit of 12% that was set beforehand, as do its trends. It had no case like this one, so this counts as unchecked.", "On 14 measured vertical detachment energies (two thirds of them of metal halides' closed-shell anions), ωB97M-V is off by a mean of 0.13 eV (2.7%), but that is too few to judge. It gave no value for 1 more. Its mean signed error is -2.0%, and its largest is 0.22 eV. Its differences between related molecules are 17% off, and 5 of the 5 that are clearly not zero have the right sign. The other methods' mean errors are PBE0-D3(BJ) 11.1% on 14, r²SCAN-D4 15.0% on 14, B2GP-PLYP-D3(BJ) 5.4% on 14, CCSD(T) 1.2% on 14.", "On 16 measured thresholds of dissociative ionisation (of halomethanes, three hydrides and three carbonyls), ωB97M-V is off by a mean of 0.25 eV (2.1%), which passes the limit of 3% that was set beforehand, as do its trends. It had no case like this one, so this counts as unchecked.", "Vertical affinities and the other thresholds have no check of their own."], "check_of_the_search": "120 of these molecules, of up to 25 atoms, were drawn at random and calculated again from other starts, with twice the search. Of 63 main-group ones, 59 kept their ionisation energies and adiabatic affinity within 0.05 eV (about 0.5% of an ionisation energy), and in 1 a value changed by over 0.2 eV or only one search found the ion. Of 57 with a transition metal, 54 kept their ionisation energies and adiabatic affinity within 0.05 eV (about 0.5% of an ionisation energy), and in none a value changed by over 0.2 eV or only one search found the ion.", "check_in_a_second_code": "Psi4 1.11 repeated ωB97M-V's single points for 56 small molecules drawn at random, from its own first guess and with no search for the electronic state. Of 99 adiabatic ionisation energies and affinities, 88 agree within 0.02 eV (about 0.2% of an ionisation energy, or 1% of an affinity), and 9 differ by over 0.1 eV. In 8 of those Psi4's total energies are the higher, as they would be if it stopped in a higher state. The median difference is 0.3 meV. ", "doubts": ["Some of these results are doubtful; see the notes after them."], "ionisation": {"vertical_ionisation_energy": {"eV": {"ωB97M-V": 9.24, "PBE0-D3(BJ)": 8.91, "r²SCAN-D4": 8.56, "B2GP-PLYP-D3(BJ)": 9.01, "CCSD(T)": 8.96}, "agreement": "They agree on its sign, and span 0.68 eV (7% of ωB97M-V's).", "of_which_eV": {"spin–orbit": 0.01}}, "adiabatic_ionisation_energy": {"eV": {"ωB97M-V": 9.11, "PBE0-D3(BJ)": 8.77, "r²SCAN-D4": 8.48, "B2GP-PLYP-D3(BJ)": 8.79, "CCSD(T)": 8.9}, "agreement": "They agree on its sign, and span 0.63 eV (7% of ωB97M-V's).", "of_which_eV": {"zero-point": 0.01, "spin–orbit": 0.01}}, "the_ion's_relaxation_from_the_neutral's_structure_in_ωB97M-V_eV": -0.15, "the_orbital_that_is_emptied_in_ωB97M-V": {"percent_on": {"Ru 4d": 58, "Cl 3p": 38}, "rms_radius_Å": 1.7, "without_that_electron_it_is_a": "doublet"}}, "attachment": {"vertical_electron_affinity": {"eV": {"ωB97M-V": 2.27, "PBE0-D3(BJ)": 2.15, "r²SCAN-D4": 1.95, "B2GP-PLYP-D3(BJ)": 1.96, "CCSD(T)": 2.14}, "agreement": "They agree on its sign, and span 0.32 eV (14% of ωB97M-V's).", "of_which_eV": {"spin–orbit": 0.01}}, "adiabatic_electron_affinity": {"eV": {"ωB97M-V": 3.43, "PBE0-D3(BJ)": 3.32, "r²SCAN-D4": 3.27, "B2GP-PLYP-D3(BJ)": 3.13, "CCSD(T)": 3.4}, "agreement": "They agree on its sign, and span 0.30 eV (9% of ωB97M-V's).", "of_which_eV": {"zero-point": 0.06, "spin–orbit": 0.0}}, "anion's_vertical_detachment_energy": {"eV": {"ωB97M-V": 4.19, "PBE0-D3(BJ)": 3.81, "r²SCAN-D4": 3.6, "B2GP-PLYP-D3(BJ)": 4.09, "CCSD(T)": 4.05}, "agreement": "They agree on its sign, and span 0.59 eV (14% of ωB97M-V's).", "of_which_eV": {"spin–orbit": 0.0}}, "the_ion's_relaxation_from_the_neutral's_structure_in_ωB97M-V_eV": -1.11, "the_extra_electron's_orbital_in_the_relaxed_anion_in_ωB97M-V": {"percent_on": {"Ru 4d": 82, "Ru 5s": 10, "Cl 3p": 5}, "rms_radius_Å": 1.2, "without_that_electron_it_is_a": "quintet"}}, "breaking": {"a_threshold_is": "The least energy that an electron has to bring, for two parts at rest in their lowest forms. An ion can appear later than that, since no barrier or rate of breaking is calculated, and attachment happens only at the molecule's resonances, which aren't calculated either. A negative threshold means that the step gives out energy. To break a bond into neutrals or an ion pair, an electron usually has to excite the molecule first, which can take several eV more than the energy given. Only the breaks that are listed were calculated, and another, such as one within a ligand or the loss of H2 or HX, may need less.", "breaks": [{"parts": [{"species": "RuCl2(NH2)", "name": "amidodichlororuthenium", "spins": {"RuCl2(NH2)": "doublet", "RuCl2(NH2)⁺": "triplet", "RuCl2(NH2)⁻": "triplet"}, "in_ωB97M-V_eV": {"adiabatic ionisation energy": 8.76, "adiabatic electron affinity": 2.66}}, {"species": "Cl", "name": "chlorine atom", "spins": {"Cl": "doublet", "Cl⁺": "triplet", "Cl⁻": "singlet"}, "in_ωB97M-V_eV": {"adiabatic ionisation energy": 12.99, "adiabatic electron affinity": 3.59}}], "thresholds": [{"bond dissociation energy at 0 K": "RuCl3(NH2) → RuCl2(NH2) + Cl", "eV": {"ωB97M-V": 2.57, "PBE0-D3(BJ)": 2.66, "r²SCAN-D4": 2.9, "B2GP-PLYP-D3(BJ)": 2.79, "CCSD(T)": 2.68}, "agreement": "They agree on its sign, and span 0.33 eV (13% of ωB97M-V's).", "of_which_eV": {"zero-point": -0.05, "spin–orbit": -0.08}}, {"dissociative ionisation": "e⁻ + RuCl3(NH2) → RuCl2(NH2)⁺ + Cl + 2 e⁻", "eV": {"ωB97M-V": 11.33, "PBE0-D3(BJ)": 11.14, "r²SCAN-D4": 11.14, "B2GP-PLYP-D3(BJ)": 11.5, "CCSD(T)": 11.26}, "agreement": "They agree on its sign, and span 0.36 eV (3% of ωB97M-V's).", "of_which_eV": {"zero-point": -0.04, "spin–orbit": -0.04}, "dissociation_energy_of_RuCl3(NH2)⁺_into_these_in_ωB97M-V_eV": 2.22}, {"dissociative ionisation": "e⁻ + RuCl3(NH2) → RuCl2(NH2) + Cl⁺ + 2 e⁻", "eV": {"ωB97M-V": 15.56, "PBE0-D3(BJ)": 15.63, "r²SCAN-D4": 15.92, "B2GP-PLYP-D3(BJ)": 15.67, "CCSD(T)": 15.58}, "agreement": "They agree on its sign, and span 0.36 eV (2% of ωB97M-V's).", "of_which_eV": {"zero-point": -0.05, "spin–orbit": -0.05}, "dissociation_energy_of_RuCl3(NH2)⁺_into_these_in_ωB97M-V_eV": 6.45}, {"dissociative attachment": "e⁻ + RuCl3(NH2) → RuCl2(NH2)⁻ + Cl", "eV": {"ωB97M-V": -0.09, "PBE0-D3(BJ)": 0.23, "r²SCAN-D4": 0.54, "B2GP-PLYP-D3(BJ)": 0.35, "CCSD(T)": 0.12}, "agreement": "They disagree on its sign, and span 0.63 eV (700% of ωB97M-V's).", "of_which_eV": {"zero-point": -0.09, "spin–orbit": -0.05}, "dissociation_energy_of_RuCl3(NH2)⁻_into_these_in_ωB97M-V_eV": 3.34}, {"dissociative attachment": "e⁻ + RuCl3(NH2) → RuCl2(NH2) + Cl⁻", "eV": {"ωB97M-V": -1.01, "PBE0-D3(BJ)": -0.86, "r²SCAN-D4": -0.67, "B2GP-PLYP-D3(BJ)": -0.72, "CCSD(T)": -0.84}, "agreement": "They agree on its sign, and span 0.34 eV (34% of ωB97M-V's).", "of_which_eV": {"zero-point": -0.05, "spin–orbit": -0.04}, "dissociation_energy_of_RuCl3(NH2)⁻_into_these_in_ωB97M-V_eV": 2.42}, {"ion pair": "e⁻ + RuCl3(NH2) → RuCl2(NH2)⁺ + Cl⁻ + e⁻", "eV": {"ωB97M-V": 7.75, "PBE0-D3(BJ)": 7.62, "r²SCAN-D4": 7.57, "B2GP-PLYP-D3(BJ)": 7.99, "CCSD(T)": 7.73}, "agreement": "They agree on its sign, and span 0.42 eV (5% of ωB97M-V's).", "of_which_eV": {"zero-point": -0.04, "spin–orbit": 0.0}}]}, {"parts": [{"species": "RuCl3", "name": "ruthenium trichloride", "spins": {"RuCl3": "quartet", "RuCl3⁺": "triplet", "RuCl3⁻": "quintet"}, "in_ωB97M-V_eV": {"adiabatic ionisation energy": 9.7, "adiabatic electron affinity": 3.87}}, {"species": "NH2", "name": "amino radical", "spins": {"NH2": "doublet", "NH2⁺": "triplet", "NH2⁻": "singlet"}, "in_ωB97M-V_eV": {"adiabatic ionisation energy": 11.11, "adiabatic electron affinity": 0.67}}], "thresholds": [{"bond dissociation energy at 0 K": "RuCl3(NH2) → RuCl3 + NH2", "eV": {"ωB97M-V": 2.46, "PBE0-D3(BJ)": 2.39, "r²SCAN-D4": 2.39, "B2GP-PLYP-D3(BJ)": 2.68, "CCSD(T)": 2.54}, "agreement": "They agree on its sign, and span 0.29 eV (12% of ωB97M-V's).", "of_which_eV": {"zero-point": -0.22, "spin–orbit": -0.01}}, {"dissociative ionisation": "e⁻ + RuCl3(NH2) → RuCl3⁺ + NH2 + 2 e⁻", "eV": {"ωB97M-V": 12.16, "PBE0-D3(BJ)": 11.88, "r²SCAN-D4": 11.64, "B2GP-PLYP-D3(BJ)": 11.98, "CCSD(T)": 12.05}, "agreement": "They agree on its sign, and span 0.52 eV (4% of ωB97M-V's).", "of_which_eV": {"zero-point": -0.2, "spin–orbit": -0.01}, "dissociation_energy_of_RuCl3(NH2)⁺_into_these_in_ωB97M-V_eV": 3.05}, {"dissociative ionisation": "e⁻ + RuCl3(NH2) → RuCl3 + NH2⁺ + 2 e⁻", "eV": {"ωB97M-V": 13.57, "PBE0-D3(BJ)": 13.49, "r²SCAN-D4": 13.47, "B2GP-PLYP-D3(BJ)": 13.76, "CCSD(T)": 13.67}, "agreement": "They agree on its sign, and span 0.29 eV (2% of ωB97M-V's).", "of_which_eV": {"zero-point": -0.28, "spin–orbit": -0.01}, "dissociation_energy_of_RuCl3(NH2)⁺_into_these_in_ωB97M-V_eV": 4.46}, {"dissociative attachment": "e⁻ + RuCl3(NH2) → RuCl3⁻ + NH2", "eV": {"ωB97M-V": -1.41, "PBE0-D3(BJ)": -1.19, "r²SCAN-D4": -0.99, "B2GP-PLYP-D3(BJ)": -0.98, "CCSD(T)": -1.28}, "agreement": "They agree on its sign, and span 0.43 eV (30% of ωB97M-V's).", "of_which_eV": {"zero-point": -0.25, "spin–orbit": 0.0}, "dissociation_energy_of_RuCl3(NH2)⁻_into_these_in_ωB97M-V_eV": 2.02}, {"dissociative attachment": "e⁻ + RuCl3(NH2) → RuCl3 + NH2⁻", "eV": {"ωB97M-V": 1.79, "PBE0-D3(BJ)": 1.85, "r²SCAN-D4": 1.85, "B2GP-PLYP-D3(BJ)": 2.04, "CCSD(T)": 1.82}, "agreement": "They agree on its sign, and span 0.25 eV (14% of ωB97M-V's).", "of_which_eV": {"zero-point": -0.23, "spin–orbit": -0.01}, "dissociation_energy_of_RuCl3(NH2)⁻_into_these_in_ωB97M-V_eV": 5.22}, {"ion pair": "e⁻ + RuCl3(NH2) → RuCl3⁻ + NH2⁺ + e⁻", "eV": {"ωB97M-V": 9.7, "PBE0-D3(BJ)": 9.9, "r²SCAN-D4": 10.09, "B2GP-PLYP-D3(BJ)": 10.1, "CCSD(T)": 9.85}, "agreement": "They agree on its sign, and span 0.40 eV (4% of ωB97M-V's).", "of_which_eV": {"zero-point": -0.31, "spin–orbit": 0.0}}]}], "notes": ["In ωB97M-V the lowest dissociative ionisation here is e⁻ + RuCl3(NH2) → RuCl2(NH2)⁺ + Cl + 2 e⁻, at 11.33 eV. It's the lowest in the other methods too.", "In ωB97M-V the lowest dissociative attachment here is e⁻ + RuCl3(NH2) → RuCl3⁻ + NH2, at -1.41 eV. It's the lowest in the other methods too."]}, "structures": [{"species": "RuCl3(NH2)", "spin": "singlet", "spins_relaxed": ["singlet", "triplet", "quintet"], "electronic_energies_of_other_low_spins_over_this_one_eV": {"triplet": {"ωB97M-V": 0.3, "PBE0-D3(BJ)": 0.19, "r²SCAN-D4": 0.13, "B2GP-PLYP-D3(BJ)": 0.31}}, "starts_relaxed": {"by the learned potential": 78, "by DFT": 15}, "in_ωB97X-D3(BJ)": {"parts": [{"part": "Ru", "count": 1, "Hirshfeld_charge_e": 0.54}, {"part": "Cl", "count": 2, "distances_Å": {"Ru–Cl": 2.186}, "Hirshfeld_charge_e": -0.18}, {"part": "Cl", "count": 1, "distances_Å": {"Ru–Cl": 2.23}, "Hirshfeld_charge_e": -0.22}, {"part": "NH2", "count": 1, "distances_Å": {"Ru–N": 1.792}, "Hirshfeld_charge_e": 0.05}], "angles_degrees": {"Cl–Ru–Cl": [98, 99, 125], "Cl–Ru–N": [92, 116]}, "zero_point_energy_eV": 0.838, "harmonic_wavenumbers_cm⁻¹": "105 108 130 167 202 412 420 458 555 561 816 859 1561 3515 3645", "atoms_Å": "Ru 0.000 0.000 0.000; Cl -1.166 -1.385 -1.226; Cl -0.095 2.179 -0.152; Cl -1.116 -0.246 1.914; N 1.496 -0.667 0.728; H 2.374 -0.780 0.235; H 1.488 -0.958 1.699"}}, {"species": "RuCl3(NH2)⁺", "spin": "doublet", "⟨S²⟩_in_ωB97M-V": 0.76, "spins_relaxed": ["doublet", "quartet"], "starts_relaxed": {"by the learned potential": 28, "by DFT": 15}, "in_ωB97X-D3(BJ)": {"parts": [{"part": "Ru", "count": 1, "Hirshfeld_charge_e": 0.7, "Hirshfeld_spin": 0.56}, {"part": "Cl", "count": 2, "distances_Å": {"Ru–Cl": 2.13}, "Hirshfeld_charge_e": 0.03, "Hirshfeld_spin": 0.09}, {"part": "Cl", "count": 1, "distances_Å": {"Ru–Cl": 2.152}, "Hirshfeld_charge_e": 0.02, "Hirshfeld_spin": 0.15}, {"part": "NH2", "count": 1, "distances_Å": {"Ru–N": 1.783}, "Hirshfeld_charge_e": 0.22, "Hirshfeld_spin": 0.11}], "angles_degrees": {"Cl–Ru–Cl": [105, 125], "Cl–Ru–N": [94, 111]}, "zero_point_energy_eV": 0.846, "harmonic_wavenumbers_cm⁻¹": "108 120 135 187 196 452 462 465 511 668 835 885 1570 3464 3595", "atoms_Å": "Ru 0.000 0.000 0.000; Cl -0.906 -1.371 -1.356; Cl 0.111 2.111 -0.267; Cl -1.092 -0.257 1.837; N 1.520 -0.654 0.662; H 2.372 -0.731 0.108; H 1.582 -0.974 1.627"}}, {"species": "RuCl3(NH2)⁻", "spin": "quartet", "⟨S²⟩_in_ωB97M-V": 3.76, "spins_relaxed": ["doublet", "quartet", "sextet"], "electronic_energies_of_other_low_spins_over_this_one_eV": {"doublet": {"ωB97M-V": 0.06, "PBE0-D3(BJ)": 0.19, "r²SCAN-D4": 0.26, "B2GP-PLYP-D3(BJ)": 0.1}}, "starts_relaxed": {"by the learned potential": 72, "by DFT": 25}, "in_ωB97X-D3(BJ)": {"parts": [{"part": "Ru", "count": 1, "Hirshfeld_charge_e": 0.37, "Hirshfeld_spin": 2.38}, {"part": "Cl", "count": 1, "distances_Å": {"Ru–Cl": 2.322}, "Hirshfeld_charge_e": -0.41, "Hirshfeld_spin": 0.13}, {"part": "Cl", "count": 2, "distances_Å": {"Ru–Cl": 2.302}, "Hirshfeld_charge_e": -0.36, "Hirshfeld_spin": 0.12}, {"part": "NH2", "count": 1, "distances_Å": {"Ru–N": 1.93}, "Hirshfeld_charge_e": -0.23, "Hirshfeld_spin": 0.25}], "angles_degrees": {"Cl–Ru–Cl": [93, 173], "Cl–Ru–N": [86, 87, 180]}, "zero_point_energy_eV": 0.776, "harmonic_wavenumbers_cm⁻¹": "55 134 141 148 195 293 298 332 344 425 646 694 1522 3581 3705", "atoms_Å": "Ru 0.000 0.000 0.000; Cl -2.024 -0.007 -1.140; Cl 1.026 1.328 -1.576; Cl -0.831 -1.256 1.741; N 1.674 0.003 0.962; H 2.402 0.651 0.704; H 1.721 -0.307 1.920"}}], "notes_on_the_results": {"doubts": ["CCSD(T) is unsure, since its triples move it by 0.89 eV for e⁻ + RuCl3(NH2) → RuCl3⁻ + NH2⁺ + e⁻ (and over 0.6 eV for 1 more threshold).", "The doublet of RuCl3(NH2)⁻ lies too close to its quartet to be sure of its spin.", "In the reference determinant of B2GP-PLYP-D3(BJ), RuCl2(NH2)⁺ is a mixture of spins (⟨S²⟩ is 2.30, against 2.00 for a pure triplet), which makes B2GP-PLYP-D3(BJ) less sure.", "In the reference determinant of B2GP-PLYP-D3(BJ), RuCl3(NH2)⁺ at the neutral's structure is a mixture of spins (⟨S²⟩ is 0.99, against 0.75 for a pure doublet), which makes B2GP-PLYP-D3(BJ) less sure."]}, "run_times": ["search over shapes, conformers and spins, with the learned potential OrbMol-v2 (7 atoms): 35 s on 4 vCPUs (Intel Xeon).", "ωB97X-D3(BJ) relaxations of a neutral species, with its vibrations, and its single points in four functionals and with spin–orbit coupling, and its ions at that structure, its Hartree–Fock orbitals and its dipole in small fields, in PySCF (7 atoms): 1,268 s on 8 vCPUs (AMD EPYC).", "CCSD(T) in a quadruple-zeta basis, in PySCF, 18 runs (4 to 7 atoms): 621 to 4,430 s each on 16 vCPUs (AMD EPYC).", "search over the ions' shapes, conformers and spins, with the learned potential OrbMol-v2, 4 runs (3 to 7 atoms): 16 to 57 s each on 4 vCPUs (AMD EPYC).", "ωB97X-D3(BJ) relaxations of a cation, with its vibrations, and its single points in four functionals and with spin–orbit coupling, in PySCF (7 atoms): 1,305 s on 8 vCPUs (AMD EPYC).", "ωB97X-D3(BJ) relaxations of an anion, with its vibrations, and its single points in four functionals and with spin–orbit coupling, in PySCF (7 atoms): 2,982 s on 8 vCPUs (AMD EPYC).", "ωB97X-D3(BJ) relaxations of a neutral species, with its vibrations, and its single points in four functionals and with spin–orbit coupling, and its ions at that structure, its Hartree–Fock orbitals and its dipole in small fields, in PySCF, 4 runs (1 to 6 atoms): 20 to 1,414 s each on 4 vCPUs (AMD EPYC, Intel Xeon).", "ωB97X-D3(BJ) relaxations of a cation, with its vibrations, and its single points in four functionals and with spin–orbit coupling, in PySCF, 4 runs (1 to 6 atoms): 14 to 1,666 s each on 4 vCPUs (AMD EPYC).", "ωB97X-D3(BJ) relaxations of an anion, with its vibrations, and its single points in four functionals and with spin–orbit coupling, in PySCF, 4 runs (1 to 6 atoms): 13 to 4,150 s each on 4 vCPUs (AMD EPYC).", "CCSD(T) in a quadruple-zeta basis, in PySCF, 6 runs (1 to 3 atoms): 6 to 10 s each on 4 vCPUs (AMD EPYC).", "a repeat of a neutral's Hartree–Fock orbitals, in PySCF (7 atoms): 17 s on 16 vCPUs (AMD EPYC)."]}